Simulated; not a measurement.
{"formula": "HoBi2O4Cl", "space_group": "P4/mmm", "property": "infrared spectrum", "method": {"name": "r²SCAN, from the harmonic vibrations at Γ and the Born charges", "program": "our DFT code", "known_error": "In our tests of r²SCAN on 200 measured infrared and Raman lines of 41 crystals, half of the frequencies were within 1.6% and nine in ten within 7%, soft ones worst, but no intensity was compared with a measurement; none of those tests used our PAW files with 4f in the core."}, "notes": ["By symmetry, the optical modes are 2A1g + B1g + 3Eg, seen in Raman spectra alone; 3A2u + 4Eu, seen in infrared spectra alone; and B2u, seen in neither.", "Only a few kinds of bond are examined in naming a mode's motion, so it may also stretch others.", "The lines are at their harmonic, transverse frequencies. Stability away from Γ wasn't calculated. Intensities are areas, averaged over directions and for a mole of the formula as it's written. A relative one has the largest as 100, and is null where symmetry forbids the line. Brackets give the direction of the field that is absorbed. Only the main shares of the kinetic energy are given.", "The values leave out spin–orbit coupling.", "The remaining notes are on the crystal's structure and ground state.", "Ho is calculated as trivalent, with its 4f electrons held in the core, so their moment and levels are left out. Its PAW file is pslibrary's, regenerated with an added f projector that was set by agreement with VASP.", "The gap in r²SCAN is typically 20 to 30% too narrow, by our tests.", "With spin–orbit coupling a gap in r²SCAN is usually too narrow, so it needn't be nearer the real one than the gap without.", "The ground state's values with spin–orbit coupling are our DFT code's without it, plus the changes that VASP finds in r²SCAN, since our DFT code can't add it with our PAW files that hold 4f electrons in the core."], "caution": "The crystal's structure or ground state is in some doubt; see the notes after the results.", "values": {"infrared_active_lines": 7, "strongest_line_cm-1": 277, "its_intensity_km_per_mol": 4083, "total_intensity_km_per_mol": 6726, "highest_polar_longitudinal_frequency_cm-1": 555, "lines": [{"frequency_cm-1": 58, "symmetry": "Eg", "relative_intensity": null, "raman_active": true, "kinetic_energy": "Bi 96%"}, {"frequency_cm-1": 96, "symmetry": "Eu (⊥ c)", "relative_intensity": 13, "raman_active": false, "kinetic_energy": "Cl 81%, Bi 16%"}, {"frequency_cm-1": 107, "symmetry": "A2u (∥ c)", "relative_intensity": 7, "raman_active": false, "kinetic_energy": "Cl 85%"}, {"frequency_cm-1": 108, "symmetry": "Eu (⊥ c)", "relative_intensity": 0, "raman_active": false, "kinetic_energy": "Ho 67%, Bi 19%"}, {"frequency_cm-1": 127, "symmetry": "A1g", "relative_intensity": null, "raman_active": true, "kinetic_energy": "Bi 96%"}, {"frequency_cm-1": 199, "symmetry": "A2u (∥ c)", "relative_intensity": 0, "raman_active": false, "kinetic_energy": "Ho 59%, Bi 34%"}, {"frequency_cm-1": 277, "symmetry": "Eu (⊥ c)", "relative_intensity": 100, "raman_active": false, "kinetic_energy": "O 90%", "motion": "stretches Ho–O"}, {"frequency_cm-1": 284, "symmetry": "Eg", "relative_intensity": null, "raman_active": true, "kinetic_energy": "O 96%", "motion": "stretches Bi–O and Ho–O"}, {"frequency_cm-1": 316, "symmetry": "B2u", "relative_intensity": null, "raman_active": false, "kinetic_energy": "O 100%", "motion": "stretches Ho–O and Bi–O"}, {"frequency_cm-1": 431, "symmetry": "A2u (∥ c)", "relative_intensity": 28, "raman_active": false, "kinetic_energy": "O 89%", "motion": "stretches Ho–O and Bi–O"}, {"frequency_cm-1": 443, "symmetry": "B1g", "relative_intensity": null, "raman_active": true, "kinetic_energy": "O 100%", "motion": "stretches Ho–O and Bi–O"}, {"frequency_cm-1": 474, "symmetry": "Eu (⊥ c)", "relative_intensity": 17, "raman_active": false, "kinetic_energy": "O 100%", "motion": "stretches Bi–O"}, {"frequency_cm-1": 476, "symmetry": "Eg", "relative_intensity": null, "raman_active": true, "kinetic_energy": "O 100%", "motion": "stretches Bi–O and Ho–O"}, {"frequency_cm-1": 556, "symmetry": "A1g", "relative_intensity": null, "raman_active": true, "kinetic_energy": "O 96%", "motion": "stretches Ho–O and Bi–O"}]}, "structure": {"cell": {"a": 3.848, "c": 8.965}, "sites": [["Ho", "1a", 0, 0, 0], ["Bi", "2h", 0.5, 0.5, 0.2766], ["O", "4i", 0, 0.5, 0.1523], ["Cl", "1b", 0, 0, 0.5]], "relaxed_in": "r²SCAN", "starting_structure": "a measured one from the Crystallography Open Database"}, "ground_state": {"method": "r²SCAN", "program": "our DFT code", "energy_above_hull_meV_per_atom": 0, "magnetic_order_without_4f_moments": "none"}, "notes_on_the_results": {"notes": ["The Born charges, as means over directions and each element's atoms, are 4.12 for Ho, 4.20 for Bi, −2.67 for O and −1.86 for Cl. A line's dipole needn't follow from the mean Born charges, since their principal values run from 2.69 to 4.96 for Bi and from −3.73 to −2.13 for O.", "The remaining notes are on the crystal's structure and ground state.", "The ground state's band edges weren't searched for again with spin–orbit coupling, so its gap with that may be too wide."]}, "run_times": {"this_property": ["Our DFT code, r²SCAN DFPT Γ-point phonons, permittivity and Born charges with their ground state (8 atoms, 100 k-points, 400-point k-mesh for the field's response in a reduced basis, 1,176-point k-mesh for the sum of the electric susceptibility): 1.7 min on 16 vCPUs (AMD EPYC)."]}}